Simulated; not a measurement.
{"property": "energy of a planar fault in a random alloy", "host": "GaN", "host_structure": "wurtzite", "alloy": "Ga(1−x)Al(x)N at x = 0.25", "fault": "I2 stacking fault on (0 0 0 1)", "series": ["The I2 stacking fault on (0 0 0 1) in wurtzite Ga(1−x)Al(x)N"], "definition": "The energy is the excess over the same cell before it slips, for each unit of area. It's the mean over six planes, each slipped in turn in its three directions, with no atoms changing places, and so with no segregation. The alloy is taken as random, in the host's structure, and needn't be stable so.", "method": "r²SCAN, with plane waves and PAW, in a leaning periodic cell of 144 atoms with no vacuum, and one fault in its 15 Å. The cell is a special quasirandom one of our own making, with as many guests in each plane, annealed so that their pairs, and the changes in those on slipping, are near a random alloy's. Its volume and c/a and atoms were relaxed. After each slip the atoms and the cell's height relaxed again. The plane waves faded out smoothly about a cutoff of 510 eV, with Gaussian smearing of 0.02 eV, and energies are taken to zero width. It was relaxed on 2×2×1 k-points, and its energy is on 3×3×2. The DFT code's search for lower electronic states ran on each final structure, and included magnetic ones. HSE06 and PBEsol repeated every slip as single points on r²SCAN's structures, at 480 and 480 eV. The structures were scaled by 1.000 for PBEsol, which brings the pure host to that functional's own volume. HSE06 took the coarser mesh, and its energies add r²SCAN's change from that to the finer one. There is no spin–orbit coupling, and no vibration or temperature. r²SCAN took 3 such cells, from different seeds, and the energy is their mean. The other methods took the first alone, and add r²SCAN's change from that to the mean. The details below are the first's.", "known_errors": "The changes from the pure host missed their check against six measured alloys, of Cu, Ag, Ni and Ge. All fell, as measured, but five fell too far, and the median error was 91% (19 mJ/m²). In Cu that can take the energy below zero, where the measured ones stay positive. The one semiconductor was GeSi, whose measured change is within its own error. Real alloys needn't be random. Denser k-meshes moved three metallic alloys' energies by about 2 mJ/m² or less, which is up to a third of a small one. Six pure metals in this short cell were within 3 mJ/m² of their own records, which is 16% for Ag. Dilute cells from different seeds can be alike, and then understate the error.", "fault_energy_mJ_per_m2": {"r2SCAN": 70.1, "HSE06": 88.3, "PBEsol": 60.0}, "agreement": "The methods agree on the sign. They span 28.3, or 39% of their mean size.", "by_cell_r2SCAN_mJ_per_m2": [70.3, 70.1, 70.1], "by_slip_mJ_per_m2": {"r2SCAN": [72.8, 71.2, 68.8, 70.8, 73.0, 67.3, 72.2, 67.9, 68.4, 70.4, 70.3, 75.7, 67.0, 67.1, 70.6, 72.4, 70.5, 68.6], "HSE06": [91.0, 89.3, 87.0, 89.1, 91.2, 85.4, 90.4, 86.0, 86.5, 88.5, 88.4, 93.8, 85.1, 85.3, 88.7, 90.8, 88.8, 86.8], "PBEsol": [61.9, 60.8, 59.2, 60.5, 62.0, 58.0, 61.5, 58.4, 58.7, 60.6, 60.5, 64.4, 57.5, 57.8, 60.2, 61.4, 59.9, 58.5]}, "standard_deviation_of_single_slips_r2SCAN_mJ_per_m2": 2.4, "at_the_fault_r2SCAN": {"on_the_coarser_mesh_mJ_per_m2": 77.1, "expansion_along_the_normal_ang": 0.017, "bonds_across_a_plane": {"Al–N": {"count": 9.0, "mean_ang": 1.894}, "Ga–N": {"count": 27.0, "mean_ang": 1.948}}}, "before_the_slip_r2SCAN": {"a_ang": 3.164, "c_ang": 5.14, "a_over_the_host's": 0.9937, "bonds_in_the_cell": {"Al–N": {"count": 72.0, "mean_ang": 1.896}, "Ga–N": {"count": 216.0, "mean_ang": 1.947}}, "mean_bader_charges_e": {"Ga": 1.67, "Al": 2.5, "N": -1.87}, "cell_ang": [[9.491, -5.479, 0.0], [0.0, 10.959, 0.0], [0.0, 0.0, 15.419]], "atoms_ang": ["Ga 1.582 0.921 0.330", "Ga 3.181 3.653 0.325", "Ga 4.760 0.900 0.321", "Al 6.319 3.649 0.312", "Al 7.899 0.910 0.313", "Ga -0.015 9.124 0.314", "Ga 1.571 6.388 0.317", "Ga 3.183 -1.823 0.317", "Ga 4.762 6.381 0.311", "Al 6.324 -1.819 0.298", "Ga 7.897 -4.556 0.303", "Ga -0.014 3.664 0.315", "N 1.621 0.946 2.280", "N 3.202 3.628 2.288", "N 4.703 0.887 2.286", "N 6.282 3.673 2.218", "N 7.903 0.915 2.210", "N 0.003 9.136 2.263", "N 1.585 6.383 2.263", "N 3.206 -1.812 2.273", "N 4.747 6.339 2.267", "N 6.284 -1.804 2.206", "N 7.911 -4.553 2.251", "N 0.003 3.660 2.258", "Al 3.174 1.830 2.888", "Al 4.743 4.553 2.881", "Ga 6.316 1.829 2.863", "Ga 7.891 4.570 2.876", "Ga -0.005 7.298 2.892", "Ga 1.596 -0.903 2.887", "Ga 3.172 7.301 2.890", "Al 4.752 -0.912 2.873", "Ga 6.316 -3.641 2.874", "Ga 7.894 -0.914 2.877", "Ga 0.006 1.834 2.900", "Ga 1.595 4.554 2.914", "N 3.162 1.875 4.790", "N 4.704 4.541 4.786", "N 6.343 1.820 4.814", "N 7.906 4.574 4.828", "N 0.038 7.278 4.844", "N 1.583 -0.897 4.833", "N 3.123 7.278 4.844", "N 4.756 -0.919 4.775", "N 6.320 -3.652 4.822", "N 7.949 -0.940 4.830", "N -0.002 1.880 4.848", "N 1.577 4.562 4.886", "Ga 1.584 0.940 5.459", "Al 3.157 3.656 5.432", "Ga 4.737 0.917 5.432", "Ga 6.313 3.653 5.447", "Ga 7.920 0.898 5.462", "Ga 0.003 9.125 5.457", "Al 1.582 6.374 5.455", "Ga 3.169 -1.831 5.447", "Ga 4.737 6.378 5.450", "Ga 6.337 -1.823 5.468", "Ga 7.914 -4.551 5.474", "Al 0.006 3.661 5.469", "N 1.535 0.948 7.413", "N 3.165 3.655 7.335", "N 4.740 0.910 7.384", "N 6.331 3.647 7.393", "N 7.909 0.853 7.414", "N -0.004 9.130 7.405", "N 1.586 6.389 7.353", "N 3.166 -1.818 7.395", "N 4.794 6.416 7.404", "N 6.369 -1.846 7.428", "N 7.912 -4.518 7.435", "N -0.043 3.632 7.379", "Ga 3.157 1.834 8.025", "Ga 4.742 4.570 8.016", "Ga 6.334 1.813 8.031", "Ga 7.906 4.585 8.030", "Ga -0.002 7.292 8.027", "Ga 1.579 -0.897 8.033", "Ga 3.170 7.302 8.020", "Ga 4.762 -0.920 8.026", "Al 6.338 -3.645 8.020", "Al 7.917 -0.934 8.030", "Al -0.012 1.847 8.027", "Ga 1.570 4.554 8.003", "N 3.136 1.806 9.981", "N 4.738 4.559 9.960", "N 6.361 1.797 9.984", "N 7.904 4.574 9.976", "N -0.037 7.287 9.979", "N 1.578 -0.867 9.987", "N 3.158 7.305 9.972", "N 4.754 -0.915 9.967", "N 6.328 -3.648 9.916", "N 7.950 -0.899 9.943", "N 0.035 1.859 9.941", "N 1.547 4.542 9.963", "Al 1.569 0.930 10.575", "Ga 3.154 3.649 10.601", "Ga 4.747 0.910 10.610", "Ga 6.325 3.641 10.605", "Al 7.911 0.893 10.580", "Ga -0.001 9.131 10.599", "Ga 1.570 6.382 10.592", "Ga 3.162 -1.816 10.606", "Ga 4.757 6.392 10.606", "Ga 6.345 -1.825 10.594", "Ga 7.918 -4.545 10.588", "Al -0.006 3.653 10.567", "N 1.578 0.923 12.474", "N 3.208 3.674 12.553", "N 4.751 0.862 12.563", "N 6.285 3.663 12.553", "N 7.900 0.906 12.480", "N -0.008 9.139 12.548", "N 1.589 6.398 12.538", "N 3.205 -1.808 12.558", "N 4.791 6.368 12.570", "N 6.291 -1.855 12.555", "N 7.865 -4.534 12.546", "N -0.006 3.661 12.472", "Ga 3.168 1.822 13.157", "Al 4.752 4.570 13.171", "Ga 6.328 1.822 13.179", "Ga 7.887 4.578 13.171", "Ga -0.012 7.298 13.165", "Ga 1.590 -0.901 13.160", "Ga 3.183 7.304 13.168", "Al 4.758 -0.925 13.168", "Al 6.318 -3.645 13.169", "Ga 7.897 -0.918 13.160", "Ga -0.003 1.834 13.143", "Ga 1.585 4.559 13.155", "N 3.173 1.819 15.104", "N 4.786 4.542 15.071", "N 6.365 1.847 15.145", "N 7.864 4.552 15.125", "N -0.045 7.276 15.116", "N 1.580 -0.913 15.112", "N 3.164 7.299 15.115", "N 4.786 -0.931 15.068", "N 6.325 -3.600 15.073", "N 7.868 -0.886 15.126", "N 0.001 1.832 15.092", "N 1.585 4.556 15.102"]}, "run_times": ["r²SCAN relaxation of the perfect crystal, in the DFT code (4 atoms): 12 s on 8 vCPUs (AMD EPYC).", "r²SCAN relaxation and single point of the perfect alloy, in the DFT code, 3 runs (144 atoms): 289 to 497 s each on 16 vCPUs (AMD EPYC).", "r²SCAN relaxation and single point of the alloy, slipped on one plane, in the DFT code, 54 runs (144 atoms): 271 to 572 s each on 16 vCPUs (AMD EPYC).", "HSE06 single points on r²SCAN's structures, in the DFT code (144 atoms): 159 s on one H200.", "PBEsol search for the perfect crystal's volume, in the DFT code (4 atoms): 4 s on 8 vCPUs (AMD EPYC).", "PBEsol single points on r²SCAN's structures, in the DFT code, 19 runs (144 atoms): 99 to 173 s each on 16 vCPUs (AMD EPYC)."]}